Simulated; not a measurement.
{"material": "ErAu₂ on AlGaSb₂(001)", "family": "metallic compounds on III–V and II–VI semiconductors", "design": {"semiconductor": "AlGaSb2", "face": "(001)", "contact": "ErAu2"}, "name": "ErAu₂ on AlGaSb₂(001)", "semiconductor": "AlGaSb2", "semiconductor_face": "(001)", "contact": "ErAu2", "contact_structure": "relaxed from COD 1510393", "contact_space_group": "I4/mmm", "spin": "none, so any magnetic order is left out", "terminating_element": null, "segregated_element": null, "method": "Periodic cells of alternating semiconductor and contact, each with two interfaces and its own orientation of the contact, which takes the strain. The learned potential PET-MAD chose each cell's endings and arrangement. Our DFT code then relaxed all but the semiconductor's middle in r²SCAN (PAW, 480 eV). A barrier joins r²SCAN's Fermi level to the bulk's HSE06 band edges through the electrostatic potential in that middle, with spin–orbit coupling in the valence edge. It and the interface energy are means of the cell's two interfaces. The interface energy is against the bulk semiconductor and the strained contact, whose strain energy is the learned potential's, at the chemical potentials given, which are in the middle of any range that is left free, and against the pure element for any added atoms. That with no reservoir has each cell at the potentials that favour it least, of those that the two crystals allow with the difference between the two mixed elements held as given. A relaxation has settled once its forces are under 0.12 eV/Å and the next step promises under 0.03 eV, or once they are under 0.35 eV/Å and two steps have gained under 0.03 eV.", "check_against_measurements": {"summary": "This method failed its comparison with measurements on such contacts. Against 47 published barriers of cleanly laid contacts on III–V crystals, nearly all pure metals and two on an antimony-covered face, it was 0.30 eV off (root mean square), and 0.19 eV too low on average. The difference between two contacts on one crystal was 0.22 eV off, which is worse than the 0.17 eV of predicting none, though the difference between two semiconductors under one metal did beat that. These compounds, the ordered alloys and interface energies are unchecked. So these values are this method's, and aren't known to be a real contact's.", "properties": {}}, "known_limit": "Where our DFT code holds a lanthanide's 4f shell in the core, it uses pslibrary's PAW files with an added f projector. That projector was set by agreement with VASP, so a repeat in VASP isn't wholly independent.", "notes": ["the 4f electrons of Er are held in the core, as for a trivalent atom", "every interface is clean and at 0 K; the search lets the outer 3 to 4 Å of each crystal mix, which for a reactive metal can take up most or all of the contact, as that may be only 11 Å thick", "the search is short and can miss the lowest arrangement, and the barriers have no image lowering or band bending", "the k-mesh is shifted to leave out the zone's centre, so states at a band's very edge aren't sampled; a negative barrier means that the Fermi level lies in the band, and its size is rough", "VASP supplied the band edges' small steps from the k-mesh to the true extrema, and the spin–orbit shift", "the learned potential was given Y in place of Er", "the two mixed elements' chemical potentials differ as the energies of formation of AlSb and GaSb do, or as nearly as the contact allows", "AlGaSb₂ is an ordered crystal, which stands for the alloy with equal parts", "a parent compound's calculated gap is 0.2 to 0.4 eV too narrow, so this crystal's is probably narrower than the real alloy's"], "caution": "Some of these results are doubtful; see the notes after them.", "electron_barrier_eV": 0.23, "hole_barrier_eV": 0.61, "hse06_band_gap_eV": 0.85, "interface_energy_J_per_m2": 0.62, "interface_energy_with_no_reservoir_J_per_m2": 1.25, "values_are": "means over the cells", "cells_without_a_result": 0, "barrier_standard_error_eV": 0.09, "barrier_standard_error_is": "from the difference between a cell's two interfaces", "chemical_potentials_against_the_elements_eV": {"Al": -0.3, "Ga": -0.23, "Sb": -0.23, "Er": -1.45, "Au": -0.73}, "cells": [{"contact_face": "(001)", "contact_strains_percent": [5.8, 5.8], "area_angstrom2": 76.0, "formula": "Al16Au30Er22Ga16Sb37", "electron_barrier_eV": 0.1, "hole_barrier_eV": 0.74, "interface_energy_J_per_m2": 0.69, "k_mesh": [4, 4, 1], "largest_force_eV_per_angstrom": 0.084, "relaxation_settled": true, "thickest_mixed_layer_angstrom": 1.9, "contact_atoms": 52, "contact_atoms_over_3.6_angstrom_from_the_semiconductors": 33, "structure_from_the_learned_potential": {"lattice_angstrom": [[8.716, 0.0, 0.0], [0.0, 8.716, 0.0], [4.088, 4.102, 42.231]], "species": ["Au", "Au", "Au", "Au", "Au", "Au", "Au", "Au", "Au", "Au", "Er", "Er", "Er", "Er", "Er", "Sb", "Sb", "Sb", "Sb", "Sb", "Al", "Er", "Al", "Al", "Al", "Sb", "Sb", "Sb", "Sb", "Ga", "Ga", "Ga", "Ga", "Sb", "Sb", "Sb", "Sb", "Al", "Al", "Al", "Al", "Sb", "Sb", "Sb", "Sb", "Ga", "Ga", "Ga", "Ga", "Sb", "Sb", "Sb", "Sb", "Al", "Al", "Al", "Al", "Sb", "Sb", "Sb", "Sb", "Ga", "Ga", "Ga", "Ga", "Sb", "Sb", "Sb", "Sb", "Al", "Al", "Al", "Al", "Sb", "Sb", "Sb", "Sb", "Ga", "Ga", "Ga", "Ga", "Er", "Sb", "Sb", "Sb", "Sb", "Er", "Er", "Er", "Er", "Er", "Au", "Au", "Au", "Au", "Au", "Au", "Au", "Au", "Au", "Au", "Er", "Er", "Er", "Er", "Er", "Au", "Au", "Au", "Au", "Au", "Au", "Au", "Au", "Au", "Au", "Er", "Er", "Er", "Er", "Er"], "cartesian_positions_angstrom": [[2.624, 0.122, -17.504], [4.368, 5.349, -17.358], [6.145, 1.82, -17.356], [0.952, 3.551, -17.334], [7.943, 7.108, -17.316], [1.787, 6.206, -15.981], [3.566, 2.779, -15.978], [0.1, 0.959, -15.95], [7.058, 4.505, -15.804], [5.406, 7.897, -15.791], [2.817, 0.131, -14.634], [4.483, 5.261, -14.407], [6.207, 1.882, -14.392], [0.864, 3.702, -14.348], [7.865, 7.091, -14.283], [1.998, 6.4, -13.012], [0.117, 0.987, -13.022], [3.437, 2.671, -13.001], [7.026, 4.433, -12.486], [5.366, 8.542, -12.18], [6.573, 2.086, -11.055], [2.364, 0.13, -11.016], [6.466, 6.491, -10.858], [2.31, 3.196, -10.56], [2.112, 5.695, -10.451], [0.036, 2.124, -9.398], [8.625, 6.603, -9.249], [4.487, 2.224, -9.254], [4.352, 6.521, -9.197], [0.006, 0.044, -7.681], [-0.012, 4.323, -7.736], [4.365, 0.041, -7.686], [4.354, 4.354, -7.629], [6.537, 8.716, -6.152], [6.537, 4.358, -6.152], [2.179, 0.0, -6.152], [2.179, 4.358, -6.152], [6.537, 6.537, -4.608], [6.537, 2.179, -4.608], [2.179, 6.537, -4.608], [2.179, 2.179, -4.608], [8.716, 6.537, -3.064], [0.0, 2.179, -3.064], [4.358, 6.537, -3.064], [4.358, 2.179, -3.064], [0.0, 0.0, -1.532], [0.0, 4.358, -1.532], [4.358, 0.0, -1.532], [4.358, 4.358, -1.532], [6.537, 8.716, 0.0], [6.537, 4.358, 0.0], [2.179, 0.0, 0.0], [2.179, 4.358, 0.0], [6.537, 6.537, 1.544], [6.537, 2.179, 1.544], [2.179, 6.537, 1.544], [2.179, 2.179, 1.544], [8.716, 6.537, 3.088], [0.0, 2.179, 3.088], [4.358, 6.537, 3.088], [4.358, 2.179, 3.088], [0.0, 0.0, 4.62], [0.0, 4.358, 4.62], [4.358, 0.0, 4.62], [4.358, 4.358, 4.62], [6.537, 8.716, 6.152], [6.537, 4.358, 6.152], [2.179, 0.0, 6.152], [2.179, 4.358, 6.152], [6.596, 6.538, 7.625], [6.443, 2.192, 7.687], [2.21, 6.533, 7.686], [2.191, 2.172, 7.705], [8.659, 2.175, 9.166], [4.458, 6.368, 9.222], [8.711, 6.492, 9.289], [4.317, 2.063, 9.38], [5.397, 8.568, 10.552], [7.864, 0.056, 10.54], [8.576, 4.253, 10.824], [4.436, 4.254, 10.954], [2.32, 7.779, 11.158], [2.079, 4.861, 12.205], [6.61, 4.242, 12.713], [0.162, 0.537, 12.978], [4.749, 8.016, 13.104], [7.569, 6.83, 14.527], [4.064, 5.209, 14.556], [0.696, 3.331, 14.59], [5.944, 1.722, 14.606], [2.416, 8.68, 14.949], [3.344, 2.641, 15.893], [1.432, 5.948, 15.934], [6.773, 4.286, 15.964], [8.416, 0.757, 16.092], [5.08, 7.705, 16.129], [7.655, 6.858, 17.5], [4.112, 5.12, 17.509], [0.688, 3.299, 17.529], [5.815, 1.592, 17.53], [2.4, 8.54, 17.76], [6.747, 4.212, 18.9], [1.516, 5.91, 18.975], [8.483, 0.725, 19.019], [5.019, 7.702, 19.043], [3.254, 2.483, 18.982], [4.152, 5.066, 20.416], [7.629, 6.801, 20.41], [5.874, 1.627, 20.425], [2.384, 8.558, 20.582], [0.63, 3.346, 20.459], [6.76, 4.202, 21.867], [1.521, 5.952, 21.955], [8.52, 0.734, 21.974], [4.989, 7.695, 21.988], [3.237, 2.444, 21.975], [0.654, 3.335, 23.455], [4.11, 5.076, 23.375], [2.395, 8.568, 23.522], [7.63, 6.823, 23.364], [5.872, 1.58, 23.369]]}, "structure_relaxed_in_r2scan": {"lattice_angstrom": [[8.716, 0.0, 0.0], [0.0, 8.716, 0.0], [4.133, 4.143, 42.245]], "species": ["Au", "Au", "Au", "Au", "Au", "Au", "Au", "Au", "Au", "Au", "Er", "Er", "Er", "Er", "Er", "Sb", "Sb", "Sb", "Sb", "Sb", "Al", "Er", "Al", "Al", "Al", "Sb", "Sb", "Sb", "Sb", "Ga", "Ga", "Ga", "Ga", "Sb", "Sb", "Sb", "Sb", "Al", "Al", "Al", "Al", "Sb", "Sb", "Sb", "Sb", "Ga", "Ga", "Ga", "Ga", "Sb", "Sb", "Sb", "Sb", "Al", "Al", "Al", "Al", "Sb", "Sb", "Sb", "Sb", "Ga", "Ga", "Ga", "Ga", "Sb", "Sb", "Sb", "Sb", "Al", "Al", "Al", "Al", "Sb", "Sb", "Sb", "Sb", "Ga", "Ga", "Ga", "Ga", "Er", "Sb", "Sb", "Sb", "Sb", "Er", "Er", "Er", "Er", "Er", "Au", "Au", "Au", "Au", "Au", "Au", "Au", "Au", "Au", "Au", "Er", "Er", "Er", "Er", "Er", "Au", "Au", "Au", "Au", "Au", "Au", "Au", "Au", "Au", "Au", "Er", "Er", "Er", "Er", "Er"], "cartesian_positions_angstrom": [[2.561, 0.082, -17.603], [4.286, 5.296, -17.473], [6.129, 1.748, -17.455], [0.949, 3.481, -17.41], [7.908, 7.08, -17.394], [1.72, 6.14, -16.056], [3.578, 2.682, -16.065], [0.044, 0.902, -16.037], [7.033, 4.431, -15.847], [5.409, 7.801, -15.797], [2.849, 0.04, -14.794], [4.457, 5.162, -14.58], [6.152, 1.76, -14.497], [0.814, 3.678, -14.446], [7.821, 7.029, -14.379], [2.025, 6.354, -13.122], [0.094, 0.958, -13.208], [3.38, 2.616, -13.132], [6.941, 4.452, -12.556], [5.417, 8.648, -12.093], [6.559, 2.169, -11.007], [2.362, 0.159, -11.299], [6.515, 6.528, -10.871], [2.339, 3.147, -10.623], [2.157, 5.695, -10.546], [0.057, 2.131, -9.404], [8.684, 6.576, -9.272], [4.475, 2.249, -9.226], [4.377, 6.494, -9.23], [0.009, 0.029, -7.705], [-0.014, 4.324, -7.746], [4.363, 0.014, -7.718], [4.356, 4.363, -7.628], [6.537, 8.716, -6.152], [6.537, 4.358, -6.152], [2.179, 0.0, -6.152], [2.179, 4.358, -6.152], [6.537, 6.537, -4.608], [6.537, 2.179, -4.608], [2.179, 6.537, -4.608], [2.179, 2.179, -4.608], [8.716, 6.537, -3.064], [0.0, 2.179, -3.064], [4.358, 6.537, -3.064], [4.358, 2.179, -3.064], [0.0, 0.0, -1.532], [0.0, 4.358, -1.532], [4.358, 0.0, -1.532], [4.358, 4.358, -1.532], [6.537, 8.716, 0.0], [6.537, 4.358, 0.0], [2.179, 0.0, 0.0], [2.179, 4.358, 0.0], [6.537, 6.537, 1.544], [6.537, 2.179, 1.544], [2.179, 6.537, 1.544], [2.179, 2.179, 1.544], [8.716, 6.537, 3.088], [0.0, 2.179, 3.088], [4.358, 6.537, 3.088], [4.358, 2.179, 3.088], [0.0, 0.0, 4.62], [0.0, 4.358, 4.62], [4.358, 0.0, 4.62], [4.358, 4.358, 4.62], [6.537, 8.716, 6.152], [6.537, 4.358, 6.152], [2.179, 0.0, 6.152], [2.179, 4.358, 6.152], [6.573, 6.534, 7.67], [6.503, 2.204, 7.685], [2.193, 6.532, 7.711], [2.195, 2.17, 7.738], [8.676, 2.196, 9.231], [4.416, 6.406, 9.261], [8.708, 6.502, 9.32], [4.381, 2.091, 9.328], [5.33, 8.603, 10.612], [7.846, 0.056, 10.605], [8.601, 4.285, 10.915], [4.485, 4.232, 10.939], [2.284, 7.474, 11.48], [2.187, 4.583, 12.28], [6.578, 4.274, 12.731], [0.156, 0.47, 13.038], [4.724, 8.088, 13.177], [7.529, 6.823, 14.686], [4.009, 5.267, 14.714], [0.709, 3.326, 14.743], [5.945, 1.758, 14.731], [2.396, 8.71, 15.071], [3.342, 2.667, 15.929], [1.41, 5.979, 15.927], [6.781, 4.284, 15.992], [8.399, 0.766, 16.134], [5.065, 7.725, 16.181], [7.646, 6.89, 17.593], [4.12, 5.094, 17.601], [0.729, 3.305, 17.638], [5.822, 1.557, 17.616], [2.413, 8.537, 17.848], [6.769, 4.21, 18.923], [1.52, 5.91, 18.999], [8.502, 0.73, 19.051], [5.022, 7.696, 19.089], [3.283, 2.484, 19.039], [4.165, 5.063, 20.412], [7.65, 6.791, 20.407], [5.893, 1.633, 20.424], [2.397, 8.561, 20.61], [0.639, 3.342, 20.473], [6.772, 4.192, 21.851], [1.526, 5.96, 21.941], [8.532, 0.729, 21.961], [4.98, 7.692, 21.999], [3.234, 2.432, 21.989], [0.654, 3.33, 23.423], [4.114, 5.075, 23.319], [2.406, 8.572, 23.513], [7.64, 6.805, 23.313], [5.884, 1.58, 23.33]]}}, {"contact_face": "(110)", "contact_strains_percent": [0.4, -2.5], "area_angstrom2": 114.0, "formula": "Al24Au60Er33Ga24Sb54", "electron_barrier_eV": 0.27, "hole_barrier_eV": 0.58, "interface_energy_J_per_m2": 0.57, "rough_electron_barriers_at_the_semiconductors_upper_and_lower_faces_from_the_field_in_its_middle_eV": [0.05, 0.48], "k_mesh": [4, 2, 1], "largest_force_eV_per_angstrom": 0.095, "relaxation_settled": true, "thickest_mixed_layer_angstrom": 0.1, "contact_atoms": 93, "contact_atoms_over_3.6_angstrom_from_the_semiconductors": 60, "structure_from_the_learned_potential": {"lattice_angstrom": [[-8.716, 0.0, 0.0], [-4.358, -13.075, 0.0], [-0.093, 6.521, 43.368]], "species": ["Er", "Er", "Er", "Er", "Er", "Au", "Au", "Au", "Au", "Au", "Au", "Au", "Au", "Au", "Au", "Au", "Au", "Au", "Au", "Au", "Au", "Au", "Au", "Au", "Au", "Er", "Er", "Er", "Er", "Er", "Er", "Sb", "Sb", "Sb", "Sb", "Sb", "Sb", "Al", "Al", "Al", "Al", "Al", "Al", "Sb", "Sb", "Sb", "Sb", "Sb", "Sb", "Ga", "Ga", "Ga", "Ga", "Ga", "Ga", "Sb", "Sb", "Sb", "Sb", "Sb", "Sb", "Al", "Al", "Al", "Al", "Al", "Al", "Sb", "Sb", "Sb", "Sb", "Sb", "Sb", "Ga", "Ga", "Ga", "Ga", "Ga", "Ga", "Sb", "Sb", "Sb", "Sb", "Sb", "Sb", "Al", "Al", "Al", "Al", "Al", "Al", "Sb", "Sb", "Sb", "Sb", "Sb", "Sb", "Ga", "Ga", "Ga", "Ga", "Ga", "Ga", "Sb", "Sb", "Sb", "Sb", "Sb", "Sb", "Al", "Al", "Al", "Al", "Al", "Al", "Sb", "Sb", "Sb", "Sb", "Sb", "Sb", "Ga", "Ga", "Ga", "Ga", "Ga", "Ga", "Sb", "Sb", "Er", "Er", "Sb", "Sb", "Sb", "Sb", "Er", "Er", "Er", "Er", "Au", "Au", "Au", "Au", "Au", "Au", "Au", "Au", "Au", "Au", "Er", "Au", "Au", "Au", "Au", "Au", "Au", "Au", "Au", "Er", "Er", "Er", "Er", "Er", "Au", "Au", "Er", "Er", "Er", "Er", "Er", "Au", "Au", "Au", "Au", "Au", "Au", "Au", "Au", "Au", "Au", "Er", "Er", "Er", "Er", "Er", "Au", "Au", "Au", "Au", "Au", "Au", "Au", "Au", "Au", "Au"], "cartesian_positions_angstrom": [[-8.717, -2.179, -17.662], [-4.356, -10.025, -17.654], [-8.713, -7.407, -17.654], [-4.355, -4.788, -17.644], [-8.714, -12.647, -17.643], [-5.783, -12.647, -17.597], [-5.77, -2.179, -17.572], [-10.141, -4.781, -17.599], [-11.646, -12.648, -17.592], [-7.286, -4.782, -17.596], [-2.946, -2.18, -17.557], [-2.941, -7.414, -17.556], [-10.129, -10.017, -17.561], [-5.77, -7.413, -17.559], [-7.301, -10.019, -17.552], [-7.259, -2.18, -15.1], [-1.446, -2.178, -15.093], [-11.65, -10.019, -15.093], [-10.128, -7.415, -15.091], [-7.304, -12.665, -15.086], [-5.771, -10.018, -15.091], [-7.292, -7.415, -15.09], [-2.945, -4.769, -15.085], [-5.76, -4.769, -15.084], [-10.118, -12.665, -15.083], [-4.354, -12.576, -14.764], [-8.71, -4.855, -14.769], [-8.711, -10.019, -14.54], [-4.352, -7.414, -14.539], [-4.351, -2.181, -14.107], [-8.709, -2.179, -12.46], [-6.529, -8.717, -12.48], [-10.895, -8.717, -12.48], [-2.261, -0.033, -12.341], [-2.257, -4.324, -12.34], [-6.45, -0.029, -12.342], [-6.445, -4.321, -12.339], [-10.896, -6.574, -10.856], [-6.537, -10.859, -10.854], [-6.533, -6.573, -10.856], [-10.894, -10.857, -10.853], [-2.368, -2.178, -10.651], [-6.34, -2.174, -10.65], [-8.715, -6.536, -9.293], [-4.358, -10.896, -9.291], [-8.716, -10.834, -9.281], [-4.357, -6.594, -9.281], [-8.713, -2.179, -9.219], [-4.354, -2.174, -8.969], [-8.717, -8.688, -7.704], [-8.717, -4.402, -7.71], [-4.359, -8.742, -7.704], [-4.359, -4.498, -7.652], [-4.359, 0.145, -7.65], [-0.0, 0.044, -7.71], [-10.896, -8.716, -6.152], [-2.179, -4.358, -6.152], [-6.537, -8.716, -6.152], [-6.537, -4.358, -6.152], [-6.537, 0.0, -6.152], [-2.179, 0.0, -6.152], [-10.896, -10.896, -4.608], [-2.179, -6.537, -4.608], [-6.537, -10.896, -4.608], [-6.537, -6.537, -4.608], [-6.537, -2.179, -4.608], [-2.179, -2.179, -4.608], [-8.716, -10.896, -3.064], [-8.716, -6.537, -3.064], [-4.358, -10.896, -3.064], [-4.358, -6.537, -3.064], [-4.358, -2.179, -3.064], [-8.716, -2.179, -3.064], [-8.716, -8.716, -1.532], [-8.716, -4.358, -1.532], [-4.358, -8.716, -1.532], [-4.358, -4.358, -1.532], [-4.358, 0.0, -1.532], [0.0, 0.0, -1.532], [-10.896, -8.716, 0.0], [-2.179, -4.358, 0.0], [-6.537, -8.716, 0.0], [-6.537, -4.358, 0.0], [-6.537, 0.0, 0.0], [-2.179, 0.0, 0.0], [-10.896, -10.896, 1.544], [-2.179, -6.537, 1.544], [-6.537, -10.896, 1.544], [-6.537, -6.537, 1.544], [-6.537, -2.179, 1.544], [-2.179, -2.179, 1.544], [-8.716, -10.896, 3.088], [-8.716, -6.537, 3.088], [-4.358, -10.896, 3.088], [-4.358, -6.537, 3.088], [-4.358, -2.179, 3.088], [-8.716, -2.179, 3.088], [-8.716, -8.716, 4.62], [-8.716, -4.358, 4.62], [-4.358, -8.716, 4.62], [-4.358, -4.358, 4.62], [-4.358, 0.0, 4.62], [0.0, 0.0, 4.62], [-10.896, -8.716, 6.152], [-2.179, -4.358, 6.152], [-6.537, -8.716, 6.152], [-6.537, -4.358, 6.152], [-6.537, 0.0, 6.152], [-2.179, 0.0, 6.152], [-10.832, -10.902, 7.687], [-2.118, -6.531, 7.688], [-6.606, -10.904, 7.686], [-6.605, -6.529, 7.686], [-6.545, -2.179, 7.672], [-2.185, -2.179, 7.673], [-4.363, -6.403, 9.145], [-4.362, -11.034, 9.142], [-8.724, -2.32, 9.212], [-4.367, -2.05, 9.211], [-8.719, -6.531, 9.325], [-8.719, -10.917, 9.327], [-4.361, -8.718, 10.459], [-8.712, -8.724, 10.838], [-8.735, -0.264, 10.792], [-4.373, -4.1, 10.798], [-8.731, -4.38, 10.928], [-8.737, -13.07, 10.927], [-10.931, -8.722, 12.35], [-6.504, -8.716, 12.376], [-4.366, -10.943, 12.441], [-4.358, -6.502, 12.444], [-2.194, -4.249, 12.497], [-6.558, -4.26, 12.499], [-2.206, -0.107, 12.498], [-6.56, -0.12, 12.498], [-8.823, -6.131, 14.672], [-8.821, -11.341, 14.685], [-8.8, -0.968, 14.831], [-4.443, -3.432, 14.846], [-5.872, -11.35, 15.084], [-5.872, -6.119, 15.09], [-7.401, -8.734, 15.146], [-10.246, -8.736, 15.15], [-11.747, -11.349, 15.13], [-3.029, -6.122, 15.141], [-3.022, -0.873, 15.19], [-7.381, -3.525, 15.194], [-5.866, -0.883, 15.194], [-1.509, -3.514, 15.198], [-4.471, -8.734, 15.231], [-7.395, -11.348, 17.588], [-7.396, -6.121, 17.591], [-10.229, -11.351, 17.62], [-10.229, -6.116, 17.625], [-7.384, -0.884, 17.68], [-1.511, -0.888, 17.685], [-3.026, -3.51, 17.685], [-5.87, -3.503, 17.691], [-8.815, -8.734, 17.718], [-4.459, -11.368, 17.743], [-4.445, -0.882, 17.755], [-8.804, -3.512, 17.758], [-4.46, -6.102, 17.75], [-3.011, -8.734, 17.832], [-5.903, -8.733, 17.84], [-4.446, -3.496, 20.388], [-8.804, -0.896, 20.385], [-8.804, -11.342, 20.352], [-4.448, -8.734, 20.447], [-8.804, -6.124, 20.354], [-7.356, -3.508, 20.41], [-2.998, -0.883, 20.408], [-11.716, -11.352, 20.382], [-7.367, -8.733, 20.426], [-2.999, -6.115, 20.385], [-1.538, -3.506, 20.41], [-5.896, -0.883, 20.408], [-5.898, -11.351, 20.386], [-10.248, -8.732, 20.427], [-5.898, -6.113, 20.391], [-4.446, -6.111, 23.08], [-8.804, -3.511, 23.107], [-4.447, -0.88, 23.106], [-4.446, -11.355, 23.078], [-8.805, -8.733, 23.106], [-7.357, -6.118, 23.052], [-2.997, -3.5, 23.071], [-7.356, -0.89, 23.069], [-7.357, -11.347, 23.05], [-2.996, -8.733, 23.084], [-10.254, -6.117, 23.049], [-5.898, -3.499, 23.072], [-1.539, -0.888, 23.07], [-10.254, -11.346, 23.048], [-5.901, -8.731, 23.085]]}, "structure_relaxed_in_r2scan": {"lattice_angstrom": [[-8.716, 0.0, 0.0], [-4.358, -13.075, 0.0], [-0.091, 6.52, 43.164]], "species": ["Er", "Er", "Er", "Er", "Er", "Au", "Au", "Au", "Au", "Au", "Au", "Au", "Au", "Au", "Au", "Au", "Au", "Au", "Au", "Au", "Au", "Au", "Au", "Au", "Au", "Er", "Er", "Er", "Er", "Er", "Er", "Sb", "Sb", "Sb", "Sb", "Sb", "Sb", "Al", "Al", "Al", "Al", "Al", "Al", "Sb", "Sb", "Sb", "Sb", "Sb", "Sb", "Ga", "Ga", "Ga", "Ga", "Ga", "Ga", "Sb", "Sb", "Sb", "Sb", "Sb", "Sb", "Al", "Al", "Al", "Al", "Al", "Al", "Sb", "Sb", "Sb", "Sb", "Sb", "Sb", "Ga", "Ga", "Ga", "Ga", "Ga", "Ga", "Sb", "Sb", "Sb", "Sb", "Sb", "Sb", "Al", "Al", "Al", "Al", "Al", "Al", "Sb", "Sb", "Sb", "Sb", "Sb", "Sb", "Ga", "Ga", "Ga", "Ga", "Ga", "Ga", "Sb", "Sb", "Sb", "Sb", "Sb", "Sb", "Al", "Al", "Al", "Al", "Al", "Al", "Sb", "Sb", "Sb", "Sb", "Sb", "Sb", "Ga", "Ga", "Ga", "Ga", "Ga", "Ga", "Sb", "Sb", "Er", "Er", "Sb", "Sb", "Sb", "Sb", "Er", "Er", "Er", "Er", "Au", "Au", "Au", "Au", "Au", "Au", "Au", "Au", "Au", "Au", "Er", "Au", "Au", "Au", "Au", "Au", "Au", "Au", "Au", "Er", "Er", "Er", "Er", "Er", "Au", "Au", "Er", "Er", "Er", "Er", "Er", "Au", "Au", "Au", "Au", "Au", "Au", "Au", "Au", "Au", "Au", "Er", "Er", "Er", "Er", "Er", "Au", "Au", "Au", "Au", "Au", "Au", "Au", "Au", "Au", "Au"], "cartesian_positions_angstrom": [[-8.714, -2.178, -17.572], [-4.357, -10.041, -17.579], [-8.712, -7.39, -17.58], [-4.356, -4.806, -17.576], [-8.714, -12.625, -17.576], [-5.776, -12.656, -17.532], [-5.752, -2.174, -17.477], [-10.135, -4.769, -17.534], [-11.651, -12.662, -17.532], [-7.293, -4.774, -17.532], [-2.961, -2.182, -17.47], [-2.948, -7.433, -17.494], [-10.121, -9.998, -17.496], [-5.761, -7.429, -17.49], [-7.308, -10.003, -17.489], [-7.256, -2.18, -15.075], [-1.452, -2.179, -15.074], [-11.657, -10.034, -15.063], [-10.125, -7.4, -15.063], [-7.31, -12.65, -15.047], [-5.768, -10.035, -15.06], [-7.299, -7.399, -15.061], [-2.952, -4.781, -15.049], [-5.757, -4.784, -15.047], [-10.115, -12.654, -15.047], [-4.355, -12.581, -14.773], [-8.712, -4.853, -14.774], [-8.714, -9.981, -14.594], [-4.353, -7.452, -14.595], [-4.353, -2.181, -14.213], [-8.713, -2.179, -12.52], [-6.533, -8.715, -12.504], [-10.892, -8.716, -12.5], [-2.23, -0.05, -12.352], [-2.225, -4.31, -12.35], [-6.486, -0.045, -12.35], [-6.479, -4.305, -12.351], [-10.882, -6.582, -10.878], [-6.526, -10.851, -10.879], [-6.547, -6.58, -10.879], [-10.907, -10.849, -10.877], [-2.339, -2.18, -10.673], [-6.373, -2.175, -10.672], [-8.714, -6.545, -9.284], [-4.359, -10.886, -9.284], [-8.717, -10.853, -9.3], [-4.357, -6.578, -9.3], [-8.715, -2.178, -9.211], [-4.356, -2.178, -9.027], [-8.716, -8.708, -7.716], [-8.716, -4.401, -7.716], [-4.358, -8.723, -7.716], [-4.358, -4.47, -7.673], [-4.358, 0.113, -7.674], [-0.0, 0.045, -7.716], [-10.896, -8.716, -6.152], [-2.179, -4.358, -6.152], [-6.537, -8.716, -6.152], [-6.537, -4.358, -6.152], [-6.537, 0.0, -6.152], [-2.179, 0.0, -6.152], [-10.896, -10.896, -4.608], [-2.179, -6.537, -4.608], [-6.537, -10.896, -4.608], [-6.537, -6.537, -4.608], [-6.537, -2.179, -4.608], [-2.179, -2.179, -4.608], [-8.716, -10.896, -3.064], [-8.716, -6.537, -3.064], [-4.358, -10.896, -3.064], [-4.358, -6.537, -3.064], [-4.358, -2.179, -3.064], [-8.716, -2.179, -3.064], [-8.716, -8.716, -1.532], [-8.716, -4.358, -1.532], [-4.358, -8.716, -1.532], [-4.358, -4.358, -1.532], [-4.358, 0.0, -1.532], [0.0, 0.0, -1.532], [-10.896, -8.716, 0.0], [-2.179, -4.358, 0.0], [-6.537, -8.716, 0.0], [-6.537, -4.358, 0.0], [-6.537, 0.0, 0.0], [-2.179, 0.0, 0.0], [-10.896, -10.896, 1.544], [-2.179, -6.537, 1.544], [-6.537, -10.896, 1.544], [-6.537, -6.537, 1.544], [-6.537, -2.179, 1.544], [-2.179, -2.179, 1.544], [-8.716, -10.896, 3.088], [-8.716, -6.537, 3.088], [-4.358, -10.896, 3.088], [-4.358, -6.537, 3.088], [-4.358, -2.179, 3.088], [-8.716, -2.179, 3.088], [-8.716, -8.716, 4.62], [-8.716, -4.358, 4.62], [-4.358, -8.716, 4.62], [-4.358, -4.358, 4.62], [-4.358, 0.0, 4.62], [0.0, 0.0, 4.62], [-10.896, -8.716, 6.152], [-2.179, -4.358, 6.152], [-6.537, -8.716, 6.152], [-6.537, -4.358, 6.152], [-6.537, 0.0, 6.152], [-2.179, 0.0, 6.152], [-10.84, -10.901, 7.706], [-2.122, -6.533, 7.706], [-6.604, -10.902, 7.706], [-6.602, -6.532, 7.705], [-6.545, -2.179, 7.708], [-2.186, -2.18, 7.709], [-4.363, -6.422, 9.159], [-4.365, -11.019, 9.158], [-8.726, -2.304, 9.267], [-4.368, -2.063, 9.266], [-8.72, -6.529, 9.342], [-8.723, -10.913, 9.343], [-4.369, -8.721, 10.478], [-8.714, -8.722, 10.877], [-8.74, -0.22, 10.846], [-4.373, -4.147, 10.846], [-8.73, -4.394, 10.978], [-8.737, -13.051, 10.979], [-10.942, -8.726, 12.41], [-6.498, -8.714, 12.424], [-4.369, -10.917, 12.498], [-4.36, -6.527, 12.501], [-2.186, -4.308, 12.565], [-6.566, -4.321, 12.565], [-2.217, -0.043, 12.569], [-6.554, -0.068, 12.566], [-8.809, -6.124, 14.817], [-8.813, -11.341, 14.817], [-8.798, -0.952, 14.92], [-4.444, -3.439, 14.924], [-5.865, -11.36, 15.118], [-5.864, -6.1, 15.124], [-7.383, -8.735, 15.175], [-10.242, -8.732, 15.182], [-11.744, -11.361, 15.152], [-3.024, -6.103, 15.159], [-3.029, -0.892, 15.195], [-7.388, -3.502, 15.201], [-5.857, -0.896, 15.205], [-1.5, -3.492, 15.202], [-4.457, -8.731, 15.223], [-7.394, -11.352, 17.59], [-7.395, -6.118, 17.59], [-10.216, -11.354, 17.612], [-10.217, -6.11, 17.62], [-7.386, -0.877, 17.676], [-1.504, -0.876, 17.682], [-3.026, -3.52, 17.682], [-5.86, -3.511, 17.682], [-8.808, -8.733, 17.723], [-4.451, -11.358, 17.726], [-4.442, -0.892, 17.74], [-8.8, -3.5, 17.74], [-4.452, -6.108, 17.73], [-3.013, -8.736, 17.828], [-5.887, -8.73, 17.832], [-4.445, -3.509, 20.336], [-8.803, -0.882, 20.334], [-8.801, -11.353, 20.31], [-4.447, -8.733, 20.406], [-8.803, -6.114, 20.312], [-7.366, -3.503, 20.367], [-3.007, -0.891, 20.363], [-11.722, -11.35, 20.332], [-7.376, -8.734, 20.385], [-3.006, -6.116, 20.332], [-1.524, -3.499, 20.362], [-5.881, -0.889, 20.365], [-5.884, -11.349, 20.332], [-10.234, -8.733, 20.386], [-5.886, -6.116, 20.338], [-4.446, -6.12, 22.999], [-8.803, -3.5, 23.016], [-4.447, -0.89, 23.015], [-4.445, -11.345, 22.997], [-8.804, -8.733, 23.029], [-7.366, -6.114, 22.958], [-3.003, -3.508, 22.981], [-7.363, -0.881, 22.974], [-7.366, -11.353, 22.96], [-2.999, -8.731, 23.011], [-10.243, -6.112, 22.959], [-5.887, -3.51, 22.975], [-1.53, -0.882, 22.979], [-10.242, -11.352, 22.954], [-5.894, -8.734, 23.012]]}}, {"contact_face": "(110)", "contact_strains_percent": [1.1, -3.2], "area_angstrom2": 114.0, "formula": "Al27Au59Er32Ga29Sb54", "electron_barrier_eV": 0.33, "hole_barrier_eV": 0.52, "interface_energy_J_per_m2": 0.61, "rough_electron_barriers_at_the_semiconductors_upper_and_lower_faces_from_the_field_in_its_middle_eV": [0.5, 0.16], "k_mesh": [4, 2, 1], "largest_force_eV_per_angstrom": 0.062, "relaxation_settled": true, "thickest_mixed_layer_angstrom": 1.6, "contact_atoms": 91, "contact_atoms_over_3.6_angstrom_from_the_semiconductors": 64, "structure_from_the_learned_potential": {"lattice_angstrom": [[-8.716, 0.0, 0.0], [-4.358, -13.075, 0.0], [-1.559, -5.145, 44.648]], "species": ["Er", "Er", "Er", "Er", "Er", "Au", "Au", "Au", "Au", "Au", "Au", "Au", "Au", "Au", "Au", "Au", "Au", "Au", "Au", "Au", "Au", "Au", "Au", "Au", "Er", "Er", "Au", "Er", "Er", "Er", "Ga", "Ga", "Ga", "Ga", "Ga", "Er", "Sb", "Sb", "Sb", "Sb", "Sb", "Sb", "Al", "Al", "Al", "Al", "Al", "Al", "Sb", "Sb", "Sb", "Sb", "Sb", "Sb", "Ga", "Ga", "Ga", "Ga", "Ga", "Ga", "Sb", "Sb", "Sb", "Sb", "Sb", "Sb", "Al", "Al", "Al", "Al", "Al", "Al", "Sb", "Sb", "Sb", "Sb", "Sb", "Sb", "Ga", "Ga", "Ga", "Ga", "Ga", "Ga", "Sb", "Sb", "Sb", "Sb", "Sb", "Sb", "Al", "Al", "Al", "Al", "Al", "Al", "Sb", "Sb", "Sb", "Sb", "Sb", "Sb", "Ga", "Ga", "Ga", "Ga", "Ga", "Ga", "Sb", "Sb", "Sb", "Sb", "Sb", "Sb", "Al", "Al", "Al", "Al", "Al", "Al", "Sb", "Sb", "Sb", "Sb", "Sb", "Sb", "Ga", "Ga", "Ga", "Ga", "Ga", "Ga", "Sb", "Al", "Sb", "Sb", "Sb", "Sb", "Er", "Al", "Al", "Sb", "Er", "Er", "Au", "Er", "Er", "Au", "Au", "Au", "Er", "Au", "Au", "Au", "Au", "Au", "Au", "Au", "Au", "Au", "Au", "Er", "Au", "Er", "Au", "Au", "Er", "Au", "Au", "Er", "Er", "Au", "Au", "Au", "Au", "Au", "Er", "Er", "Er", "Er", "Er", "Au", "Au", "Au", "Au", "Au", "Au", "Au", "Au", "Au", "Au", "Er", "Er", "Er", "Er", "Er", "Au", "Au", "Au", "Au", "Au"], "cartesian_positions_angstrom": [[-4.516, -9.609, -18.595], [-8.872, -12.251, -18.522], [-4.54, -4.377, -18.522], [-8.901, -7.007, -18.514], [-8.88, -1.796, -18.527], [-7.443, -9.582, -18.529], [-1.624, -4.417, -18.562], [-5.952, -12.278, -18.534], [-3.086, -6.969, -18.518], [-11.777, -12.206, -18.494], [-5.989, -7.013, -18.453], [-7.432, -4.368, -18.427], [-3.069, -1.758, -18.452], [-10.325, -9.629, -18.417], [-5.988, -1.802, -18.318], [-8.062, -10.948, -15.987], [-5.228, -10.916, -16.029], [-3.715, -8.271, -15.998], [-9.587, -3.057, -15.952], [-8.062, -0.503, -15.942], [-8.123, -5.676, -15.902], [-5.262, -5.762, -15.893], [-3.796, -2.976, -15.905], [-5.192, -0.461, -15.835], [-2.351, -5.611, -15.813], [-6.65, -8.341, -15.772], [-9.58, -8.202, -15.748], [-11.005, -10.91, -15.755], [-2.253, -0.466, -15.674], [-6.718, -3.098, -15.542], [-4.436, -4.435, -13.841], [-4.23, -9.535, -13.791], [-4.288, -12.24, -13.753], [-8.791, -9.67, -13.665], [-8.829, -12.24, -13.633], [-8.674, -6.578, -13.189], [-2.09, -4.424, -12.534], [-6.676, -4.252, -12.385], [-6.526, -13.034, -12.396], [-6.44, -8.742, -12.382], [-10.947, -13.017, -12.207], [-10.904, -8.742, -12.167], [-2.157, -2.227, -10.903], [-6.446, -6.451, -10.797], [-2.227, -6.443, -10.742], [-6.549, -10.91, -10.743], [-6.557, -2.172, -10.732], [-10.888, -10.9, -10.607], [-8.688, -6.533, -9.28], [-4.32, -2.181, -9.297], [-8.757, -2.172, -9.261], [-4.353, -6.533, -9.181], [-4.39, -10.897, -9.184], [-8.686, -10.904, -9.172], [-8.706, -8.714, -7.682], [-8.716, -4.34, -7.699], [-4.371, -8.74, -7.658], [-4.358, -4.314, -7.682], [-4.343, -0.03, -7.681], [-0.016, -0.007, -7.672], [-10.896, -8.716, -6.152], [-2.179, -4.358, -6.152], [-6.537, -8.716, -6.152], [-6.537, -4.358, -6.152], [-6.537, 0.0, -6.152], [-2.179, 0.0, -6.152], [-10.896, -10.896, -4.608], [-2.179, -6.537, -4.608], [-6.537, -10.896, -4.608], [-6.537, -6.537, -4.608], [-6.537, -2.179, -4.608], [-2.179, -2.179, -4.608], [-8.716, -10.896, -3.064], [-8.716, -6.537, -3.064], [-4.358, -10.896, -3.064], [-4.358, -6.537, -3.064], [-4.358, -2.179, -3.064], [-8.716, -2.179, -3.064], [-8.716, -8.716, -1.532], [-8.716, -4.358, -1.532], [-4.358, -8.716, -1.532], [-4.358, -4.358, -1.532], [-4.358, 0.0, -1.532], [0.0, 0.0, -1.532], [-10.896, -8.716, 0.0], [-2.179, -4.358, 0.0], [-6.537, -8.716, 0.0], [-6.537, -4.358, 0.0], [-6.537, 0.0, 0.0], [-2.179, 0.0, 0.0], [-10.896, -10.896, 1.544], [-2.179, -6.537, 1.544], [-6.537, -10.896, 1.544], [-6.537, -6.537, 1.544], [-6.537, -2.179, 1.544], [-2.179, -2.179, 1.544], [-8.716, -10.896, 3.088], [-8.716, -6.537, 3.088], [-4.358, -10.896, 3.088], [-4.358, -6.537, 3.088], [-4.358, -2.179, 3.088], [-8.716, -2.179, 3.088], [-8.716, -8.716, 4.62], [-8.716, -4.358, 4.62], [-4.358, -8.716, 4.62], [-4.358, -4.358, 4.62], [-4.358, 0.0, 4.62], [0.0, 0.0, 4.62], [-10.896, -8.716, 6.152], [-2.179, -4.358, 6.152], [-6.537, -8.716, 6.152], [-6.537, -4.358, 6.152], [-6.537, 0.0, 6.152], [-2.179, 0.0, 6.152], [-10.897, -10.908, 7.706], [-2.148, -6.531, 7.709], [-6.518, -10.887, 7.7], [-6.574, -6.524, 7.757], [-6.568, -2.188, 7.62], [-2.205, -2.187, 7.652], [-4.412, -2.194, 9.102], [-8.721, -2.259, 9.159], [-8.701, -10.913, 9.206], [-4.318, -6.427, 9.268], [-4.352, -10.91, 9.292], [-8.767, -6.549, 9.376], [-4.139, -0.063, 10.622], [-4.304, -8.579, 10.768], [-8.773, -0.208, 10.772], [-8.894, -8.825, 10.84], [-4.23, -4.202, 10.826], [-8.844, -4.304, 10.896], [-10.722, -12.934, 12.076], [-2.234, -0.694, 12.078], [-6.577, -8.91, 12.215], [-6.494, -4.374, 12.253], [-10.977, -8.73, 12.522], [-2.185, -3.588, 12.55], [-4.426, -11.122, 12.71], [-6.333, -2.002, 13.542], [-6.311, -6.721, 13.625], [-7.357, -12.296, 14.265], [-10.556, -6.87, 14.995], [-10.392, -12.128, 15.233], [-3.37, -9.587, 15.234], [-1.709, -1.792, 15.257], [-6.35, -9.514, 15.445], [-3.218, -4.366, 15.452], [-4.621, -1.753, 15.483], [-4.702, -12.146, 15.477], [-6.116, -4.298, 15.568], [-4.684, -6.981, 15.558], [-9.008, -4.272, 15.577], [-7.608, -1.598, 15.653], [-7.737, -6.83, 15.702], [-9.241, -9.35, 15.738], [-11.214, -8.152, 17.854], [-0.95, -0.389, 18.036], [-9.702, -5.666, 18.073], [-9.671, -10.898, 18.103], [-2.459, -2.938, 18.062], [-3.863, -10.793, 18.025], [-6.764, -0.347, 18.11], [-3.844, -0.342, 18.086], [-5.383, -8.217, 18.146], [-6.77, -10.822, 18.176], [-3.878, -5.565, 18.128], [-5.361, -2.968, 18.228], [-6.796, -5.612, 18.259], [-8.283, -3.022, 18.209], [-8.306, -8.253, 18.279], [-4.629, -6.901, 20.789], [-8.996, -9.528, 20.88], [-4.626, -1.652, 20.792], [-4.628, -12.122, 20.702], [-8.988, -4.294, 20.838], [-6.066, -9.516, 20.829], [-10.433, -12.135, 20.786], [-6.065, -4.282, 20.861], [-1.724, -1.671, 20.768], [-10.446, -6.91, 20.755], [-3.156, -4.294, 20.795], [-7.524, -6.909, 20.893], [-7.518, -12.138, 20.812], [-11.871, -9.525, 20.704], [-7.528, -1.67, 20.809], [-6.805, -5.606, 23.522], [-11.167, -8.216, 23.432], [-6.817, -0.363, 23.477], [-6.816, -10.826, 23.491], [-2.451, -2.98, 23.436], [-8.255, -8.211, 23.535], [-3.898, -10.83, 23.419], [-8.25, -2.981, 23.484], [-3.904, -0.363, 23.474], [-3.887, -5.608, 23.476], [-5.335, -2.987, 23.497], [-9.692, -5.612, 23.466], [-9.704, -10.833, 23.502], [-5.339, -8.216, 23.493], [-0.983, -0.364, 23.423]]}, "structure_relaxed_in_r2scan": {"lattice_angstrom": [[-8.716, 0.0, 0.0], [-4.358, -13.075, 0.0], [-1.568, -5.148, 44.463]], "species": ["Er", "Er", "Er", "Er", "Er", "Au", "Au", "Au", "Au", "Au", "Au", "Au", "Au", "Au", "Au", "Au", "Au", "Au", "Au", "Au", "Au", "Au", "Au", "Au", "Er", "Er", "Au", "Er", "Er", "Er", "Ga", "Ga", "Ga", "Ga", "Ga", "Er", "Sb", "Sb", "Sb", "Sb", "Sb", "Sb", "Al", "Al", "Al", "Al", "Al", "Al", "Sb", "Sb", "Sb", "Sb", "Sb", "Sb", "Ga", "Ga", "Ga", "Ga", "Ga", "Ga", "Sb", "Sb", "Sb", "Sb", "Sb", "Sb", "Al", "Al", "Al", "Al", "Al", "Al", "Sb", "Sb", "Sb", "Sb", "Sb", "Sb", "Ga", "Ga", "Ga", "Ga", "Ga", "Ga", "Sb", "Sb", "Sb", "Sb", "Sb", "Sb", "Al", "Al", "Al", "Al", "Al", "Al", "Sb", "Sb", "Sb", "Sb", "Sb", "Sb", "Ga", "Ga", "Ga", "Ga", "Ga", "Ga", "Sb", "Sb", "Sb", "Sb", "Sb", "Sb", "Al", "Al", "Al", "Al", "Al", "Al", "Sb", "Sb", "Sb", "Sb", "Sb", "Sb", "Ga", "Ga", "Ga", "Ga", "Ga", "Ga", "Sb", "Al", "Sb", "Sb", "Sb", "Sb", "Er", "Al", "Al", "Sb", "Er", "Er", "Au", "Er", "Er", "Au", "Au", "Au", "Er", "Au", "Au", "Au", "Au", "Au", "Au", "Au", "Au", "Au", "Au", "Er", "Au", "Er", "Au", "Au", "Er", "Au", "Au", "Er", "Er", "Au", "Au", "Au", "Au", "Au", "Er", "Er", "Er", "Er", "Er", "Au", "Au", "Au", "Au", "Au", "Au", "Au", "Au", "Au", "Au", "Er", "Er", "Er", "Er", "Er", "Au", "Au", "Au", "Au", "Au"], "cartesian_positions_angstrom": [[-4.506, -9.598, -18.544], [-8.87, -12.238, -18.472], [-4.53, -4.369, -18.487], [-8.886, -6.988, -18.464], [-8.878, -1.79, -18.507], [-7.44, -9.553, -18.472], [-1.626, -4.432, -18.546], [-5.948, -12.29, -18.493], [-3.073, -6.952, -18.484], [-11.766, -12.189, -18.445], [-5.986, -7.013, -18.413], [-7.418, -4.346, -18.391], [-3.064, -1.743, -18.399], [-10.326, -9.631, -18.372], [-5.993, -1.809, -18.277], [-8.074, -10.939, -15.967], [-5.22, -10.908, -16.032], [-3.704, -8.248, -15.964], [-9.583, -3.048, -16.001], [-8.07, -0.529, -15.934], [-8.104, -5.678, -15.882], [-5.239, -5.776, -15.899], [-3.787, -2.978, -15.884], [-5.198, -0.474, -15.832], [-2.33, -5.599, -15.844], [-6.643, -8.336, -15.774], [-9.571, -8.196, -15.731], [-11.018, -10.918, -15.775], [-2.247, -0.471, -15.702], [-6.729, -3.101, -15.607], [-4.458, -4.436, -13.862], [-4.264, -9.566, -13.801], [-4.285, -12.276, -13.769], [-8.783, -9.695, -13.668], [-8.828, -12.277, -13.668], [-8.707, -6.568, -13.24], [-2.116, -4.462, -12.551], [-6.72, -4.254, -12.445], [-6.529, -13.049, -12.409], [-6.474, -8.717, -12.396], [-10.943, -12.992, -12.179], [-10.9, -8.772, -12.168], [-2.164, -2.251, -10.935], [-6.461, -6.431, -10.825], [-2.222, -6.462, -10.747], [-6.553, -10.904, -10.784], [-6.567, -2.194, -10.756], [-10.885, -10.897, -10.568], [-8.686, -6.521, -9.279], [-4.325, -2.189, -9.3], [-8.765, -2.184, -9.258], [-4.364, -6.531, -9.194], [-4.41, -10.897, -9.177], [-8.667, -10.893, -9.158], [-8.702, -8.696, -7.688], [-8.717, -4.346, -7.701], [-4.372, -8.729, -7.668], [-4.358, -4.32, -7.69], [-4.341, -0.033, -7.693], [-0.018, -0.018, -7.684], [-10.896, -8.716, -6.152], [-2.179, -4.358, -6.152], [-6.537, -8.716, -6.152], [-6.537, -4.358, -6.152], [-6.537, 0.0, -6.152], [-2.179, 0.0, -6.152], [-10.896, -10.896, -4.608], [-2.179, -6.537, -4.608], [-6.537, -10.896, -4.608], [-6.537, -6.537, -4.608], [-6.537, -2.179, -4.608], [-2.179, -2.179, -4.608], [-8.716, -10.896, -3.064], [-8.716, -6.537, -3.064], [-4.358, -10.896, -3.064], [-4.358, -6.537, -3.064], [-4.358, -2.179, -3.064], [-8.716, -2.179, -3.064], [-8.716, -8.716, -1.532], [-8.716, -4.358, -1.532], [-4.358, -8.716, -1.532], [-4.358, -4.358, -1.532], [-4.358, 0.0, -1.532], [0.0, 0.0, -1.532], [-10.896, -8.716, 0.0], [-2.179, -4.358, 0.0], [-6.537, -8.716, 0.0], [-6.537, -4.358, 0.0], [-6.537, 0.0, 0.0], [-2.179, 0.0, 0.0], [-10.896, -10.896, 1.544], [-2.179, -6.537, 1.544], [-6.537, -10.896, 1.544], [-6.537, -6.537, 1.544], [-6.537, -2.179, 1.544], [-2.179, -2.179, 1.544], [-8.716, -10.896, 3.088], [-8.716, -6.537, 3.088], [-4.358, -10.896, 3.088], [-4.358, -6.537, 3.088], [-4.358, -2.179, 3.088], [-8.716, -2.179, 3.088], [-8.716, -8.716, 4.62], [-8.716, -4.358, 4.62], [-4.358, -8.716, 4.62], [-4.358, -4.358, 4.62], [-4.358, 0.0, 4.62], [0.0, 0.0, 4.62], [-10.896, -8.716, 6.152], [-2.179, -4.358, 6.152], [-6.537, -8.716, 6.152], [-6.537, -4.358, 6.152], [-6.537, 0.0, 6.152], [-2.179, 0.0, 6.152], [-10.889, -10.908, 7.718], [-2.146, -6.533, 7.725], [-6.51, -10.879, 7.717], [-6.565, -6.519, 7.783], [-6.561, -2.188, 7.65], [-2.19, -2.185, 7.678], [-4.395, -2.179, 9.135], [-8.714, -2.223, 9.207], [-8.696, -10.907, 9.224], [-4.308, -6.42, 9.299], [-4.337, -10.904, 9.307], [-8.762, -6.536, 9.399], [-4.138, -0.042, 10.686], [-4.29, -8.598, 10.79], [-8.789, -0.148, 10.824], [-8.859, -8.817, 10.872], [-4.221, -4.189, 10.863], [-8.833, -4.282, 10.929], [-10.737, -12.927, 12.117], [-2.228, -0.652, 12.172], [-6.54, -8.911, 12.246], [-6.484, -4.346, 12.286], [-10.956, -8.649, 12.576], [-2.17, -3.557, 12.588], [-4.344, -11.058, 12.808], [-6.31, -1.988, 13.598], [-6.332, -6.697, 13.643], [-7.386, -12.308, 14.388], [-10.544, -6.911, 15.142], [-10.426, -12.167, 15.3], [-3.345, -9.616, 15.292], [-1.748, -1.821, 15.337], [-6.318, -9.49, 15.476], [-3.243, -4.394, 15.464], [-4.635, -1.767, 15.553], [-4.69, -12.173, 15.454], [-6.142, -4.306, 15.601], [-4.673, -6.98, 15.556], [-9.033, -4.282, 15.634], [-7.658, -1.625, 15.672], [-7.736, -6.853, 15.705], [-9.202, -9.402, 15.744], [-11.234, -8.168, 17.898], [-0.972, -0.414, 18.033], [-9.731, -5.695, 18.088], [-9.708, -10.922, 18.097], [-2.468, -2.943, 18.078], [-3.894, -10.817, 18.026], [-6.772, -0.356, 18.114], [-3.854, -0.345, 18.104], [-5.412, -8.235, 18.124], [-6.787, -10.824, 18.143], [-3.905, -5.579, 18.117], [-5.392, -2.986, 18.198], [-6.801, -5.618, 18.24], [-8.303, -3.042, 18.206], [-8.321, -8.271, 18.247], [-4.629, -6.898, 20.733], [-8.994, -9.525, 20.84], [-4.616, -1.657, 20.742], [-4.626, -12.124, 20.65], [-8.98, -4.297, 20.796], [-6.076, -9.525, 20.774], [-10.439, -12.143, 20.756], [-6.071, -4.29, 20.812], [-1.723, -1.679, 20.733], [-10.449, -6.916, 20.722], [-3.171, -4.308, 20.742], [-7.533, -6.928, 20.828], [-7.531, -12.155, 20.766], [-11.888, -9.542, 20.635], [-7.534, -1.69, 20.759], [-6.808, -5.601, 23.441], [-11.173, -8.208, 23.333], [-6.814, -0.356, 23.41], [-6.809, -10.822, 23.407], [-2.447, -2.974, 23.348], [-8.262, -8.209, 23.433], [-3.903, -10.835, 23.317], [-8.252, -2.983, 23.392], [-3.909, -0.367, 23.379], [-3.896, -5.608, 23.373], [-5.345, -2.996, 23.42], [-9.706, -5.618, 23.373], [-9.713, -10.846, 23.421], [-5.355, -8.222, 23.402], [-0.991, -0.371, 23.348]]}}], "notes_on_the_results": {"notes": ["in cells 1 and 2 the two interfaces together are rich in the semiconductor's anions, as the search could choose among a face's endings and add atoms; a real contact with fewer to draw on could have another barrier", "at electron barriers under 0.15 eV the Fermi level is inside r²SCAN's own conduction band, whose electrons may hold the barrier up", "in 2 of its 3 cells the two crystals have mixed, so the interface isn't abrupt: the barrier there is that of the mixed layer found, and not of the contact's own crystal and face, and the interface energy includes the heat of that reaction, as far as this thin cell and short search let it go", "the search could add or remove atoms at the chemical potentials given, as if from a reservoir, and the interface energy includes what that gained; had the two crystals been their only source, with pure elements left over or the alloy's proportions shifted, the same cells would give 1.25 J/m², or less if those elements reacted in turn", "along (001) this ordered alloy is a stack of pure planes, and the search tried only three of each face's four endings, so which parent compound's layer meets the contact, and a surplus of up to a plane, may come from that limit or from only a slight preference"]}, "run_times": ["structure search with the learned potential PET-MAD, 4 runs (121 to 201 atoms): 388 to 924 s each on 16 vCPUs (AMD EPYC, Intel Xeon).", "r²SCAN relaxation in our DFT code (121 atoms): 225 s on 16 vCPUs (AMD EPYC).", "r²SCAN single point in our DFT code (121 atoms): 805 s on 16 vCPUs (AMD EPYC).", "r²SCAN relaxation in our DFT code, 2 runs (195 to 201 atoms): 158 to 166 s each on 60 vCPUs (AMD EPYC).", "r²SCAN single point in our DFT code, 2 runs (195 to 201 atoms): 195 to 351 s each on 60 vCPUs (AMD EPYC, Intel Xeon)."]}